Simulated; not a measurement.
{"step": "CH3C(CH2)CH3* → CH3C(CH2)CH2* + H*", "face": "NiAl(110)", "about": "Part of a network of reactions for the thermal atomic layer deposition of NiAl on itself. The slab was cut from the crystal at rev-vdW-DF2's lattice (a = 2.881 Å), and is 6.2 Å thick, with its lowest 50% of atoms held and Al and Ni outermost. In rev-vdW-DF2 it had the lowest surface energy of 8 endings of 5 low-index faces that aren't polar, each in its smallest cell, at chemical potentials midway between those of the film's equilibria with its two neighbouring solids. In rev-vdW-DF2's tests of this slab with Cl, CO and an adatom, a finer k-mesh than the energies' moved an energy of adsorption by up to 0.02 eV (1.2%), a wider cell (where the site was the same) by 0.01 eV (1.1%), and more held layers by 0.04 eV (2.9%), where the percentages are of those energies' mean size.", "method": "Plane-wave PAW DFT in our DFT code. rev-vdW-DF2 made the structures and vibrations, from starts that learned potentials proposed, and r²SCAN+rVV10, optB88-vdW and RPBE are single points on those structures. optB88-vdW is close kin to rev-vdW-DF2, so their agreement shows little, and RPBE has no dispersion, so it binds large fragments too weakly. A star marks what is adsorbed. Each fragment is alone in its cell on a clean face, where a film that grows is crowded and rough. Energies are electronic, with no zero-point energy unless they say so. The slab is Al32Ni32, with its lowest 32 atoms held, in a cell of 0.94 nm² by 22.5 Å, with a dipole correction. Its k-mesh is 2×2 shifted for structures and 3×3 for energies, which are extrapolated from a Gaussian smearing of 0.2 eV. Each energy had a search for lower electronic states. rev-vdW-DF2's also tested for a magnet, and the other methods have spin only where it found one. Wavenumbers are with the slab held still, so by the reduced mass the stretch of a bond to one of its atoms is too low, by up to about half where that atom is much the lighter. Reactants and products are each at their lowest found, and apart, from runs that aren't among those timed here. Free molecules and solids were relaxed in rev-vdW-DF2 too, in cells and meshes of their own, and each method has one cutoff for them and the slab. Atoms count as bonded within 1.22 times the sum of their covalent radii plus 0.1 Å, and hollows of different stacking aren't told apart.", "search": "The learned potential PET-MAD began 18 scans and 40 guesses with the bonds half made, and refined the lowest, which it also tried at 24 other places. Another learned potential climbed from 32 copies of the lowest tops. DFT tried 4 of the lowest paths, and a lower one may exist. Moves between sites and conformers are taken to be faster than the step. One calculator jumped between all these structures, which is the likely cause of any warning on its trajectory's energy.", "known_errors": ["Against 15 barriers of small molecules on Ru, Rh, Ir and NiAl, derived from measurements (three are those of functionals that match molecular beams, one of them RPBE), the mean absolute error was 0.41 eV (46% of the mean size) in rev-vdW-DF2, 0.50 (55%) in r²SCAN+rVV10, 0.35 (39%) in optB88-vdW and 0.16 (18%) in RPBE. On average rev-vdW-DF2 put the 7 from the gas 0.56 eV (77%) too low, the 5 splittings on the surface 0.29 eV (31%) too low and the 3 recombinations 0.28 eV (22%) too high. In rev-vdW-DF2, 29 differences between them of over 0.2 eV (0.87 on average) were 58% off, and 86% had the right sign. So rev-vdW-DF2 missed our pass mark (0.2 eV and 25%, with differences under 50% off and 85% right in sign). RPBE met it. Trends between faces are barely tested. No measured case had a halogen, a precursor or a large ligand, or was on Mo or a silicide.", "A random 162 steps were searched again on PET-MAD alone, about three times as hard and from another seed. In rev-vdW-DF2 its top was over 0.1 eV lower (about 14% of a typical barrier) in 24, and that much higher in 11. Only 10 of the lower ones were converged saddles that lead to the products, and those were at most 0.5 eV lower.", "As a test of the program alone, VASP made r²SCAN+rVV10 single points on the same structures for 1099 steps of smaller fragments without spin. Its barriers differed from our DFT code's by a mean 0.004 eV (0.6% of their mean size), and by at most 0.03."], "outcome": "The top is a saddle that was converged on DFT's forces, with a negative curvature along its mode. DFT relaxations from its two sides gave the structures before and after it. Those could stop at 0.05 eV/Å, so either may be a shelf and no true minimum.", "top_above_the_reactants_eV": {"rev-vdW-DF2": 0.92, "r²SCAN+rVV10": 0.96, "optB88-vdW": 0.96, "RPBE": 1.16, "range": "0.24 eV, 24% of their mean size (0.04 eV without RPBE)"}, "top_above_the_free_molecule_eV": {"rev-vdW-DF2": 0.43, "r²SCAN+rVV10": 0.41, "optB88-vdW": 0.39, "RPBE": 1.34, "range": "0.95 eV, 148% of their mean size (0.04 eV without RPBE)", "signs": "agree"}, "reaction_energy_eV": {"rev-vdW-DF2": 0.28, "r²SCAN+rVV10": 0.18, "optB88-vdW": 0.32, "RPBE": 0.59, "range": "0.41 eV, 120% of their mean size (0.14 eV without RPBE)", "signs": "agree"}, "rates": {"about": "By transition-state theory, at kT/h over the highest in free energy of the top and the two sides, with no tunnelling, diffusion or count of equivalent paths. Where two fragments meet, a constant is per site, and is to be multiplied by both coverages. The adsorbate's atoms vibrate harmonically on a rigid slab, with imaginary modes and those under 50 cm⁻¹ raised to that, which understates the entropy of what is loosely bound.", "°C": [200, 300, 400], "forward": {"rev-vdW-DF2_zero_point_change_to_the_top_eV": -0.18, "rev-vdW-DF2_prefactor_over_the_top_at_300_°C_per_s": "4.6e+11", "log10_rate_constant_per_s": {"rev-vdW-DF2": [3.7, 5.1, 6.1], "r²SCAN+rVV10": [3.3, 4.8, 5.9], "optB88-vdW": [3.4, 4.8, 5.9], "RPBE": [1.2, 3.1, 4.4], "range": [2.5, 2.0, 1.7], "range_without_RPBE": [0.4, 0.3, 0.2]}}, "backward": {"rev-vdW-DF2_zero_point_change_to_the_top_eV": -0.04, "rev-vdW-DF2_prefactor_over_the_top_at_300_°C_per_s": "1.3e+13", "log10_rate_constant_per_s": {"rev-vdW-DF2": [6.6, 7.8, 8.6], "r²SCAN+rVV10": [5.2, 6.7, 7.7], "optB88-vdW": [6.8, 7.9, 8.7], "RPBE": [7.5, 8.5, 9.2], "range": [2.3, 1.8, 1.5], "range_without_RPBE": [1.6, 1.2, 1.0]}}, "from_the_gas": {"about": "Of an ideal gas that is trapped at every collision, and then either leaves or takes this step, on 15 sites a nm².", "collisions_per_site_and_s_at_10_Pa": [11000.0, 9800.0, 9000.0], "log10_chance_per_collision": {"rev-vdW-DF2": [-7.3, -6.6, -6.1], "r²SCAN+rVV10": [-7.0, -6.4, -5.9], "optB88-vdW": [-6.8, -6.2, -5.8], "RPBE": [-17.0, -14.6, -12.9], "range": [10.2, 8.4, 7.1], "range_without_RPBE": [0.5, 0.4, 0.3]}}}, "in_rev-vdW-DF2": {"apart": {"CH3C(CH2)CH3*": "no bond to the slab", "CH3C(CH2)CH2*": "C to 1 Al (×2)", "H*": "H to 1 Al and 2 Ni"}, "along_the_path": {"before": {"eV_against_the_top_on_the_structures_mesh": -0.92, "parting_C5–H8_Å": 1.11, "bonded": "no bond to the slab"}, "top": {"eV_against_the_top_on_the_structures_mesh": 0.0, "parting_C5–H8_Å": 1.93, "bonded": "C to 1 Al; H to 1 Ni"}, "after": {"eV_against_the_top_on_the_structures_mesh": -0.26, "parting_C5–H8_Å": 2.89, "bonded": "C to 1 Al; H to 1 Al and 2 Ni"}}, "at_the_top": {"bonds_to_the_slab_Å": {"C1–Al(s)": [2.13], "H8–Ni(s)": [1.55]}, "own_bonds_Å": {"C1–C4": 1.45, "C4–C5": 1.37, "C4–C9": 1.49}, "bader_charge_e": -0.58, "bader_charges_e": {"C1": -0.51, "C4": 0.01, "C5": -0.08, "C9": 0.0}, "work_function_eV": {"clean": 4.89, "with_it": 4.52}, "d_band_centre_of_the_bonded_atoms_when_clean_eV": -1.53, "largest_move_of_a_slab_atom_Å": 0.3, "wavenumbers_cm-1": "131i 39 70 96 123 170 279 305 394 428 483 550 664 733 796 847 917 960 988 1001 1059 1274 1324 1346 1395 1408 1420 1442 1575 2753 2963 2969 3027 3028 3040 3127", "structure_Å": "C1 0.00 0.00 2.40; H2 -1.08 -0.17 2.55; H3 0.25 1.05 2.61; C4 0.86 -0.98 3.05; C5 0.45 -2.27 3.24; H6 -0.59 -2.56 3.11; H7 1.12 -3.02 3.67; H8 0.77 -2.58 1.36; C9 2.28 -0.60 3.27; H10 2.77 -0.45 2.28; H11 2.85 -1.38 3.81; H12 2.38 0.36 3.81; Al(s) 0.24 -0.21 0.29; Ni(s) 1.06 -2.61 -0.16"}}, "notes": ["In RPBE the reactant lies above the free molecule at this structure, so that method's rates here mean little.", "No barrier was sought between the gas and its adsorbed state."], "run_times": ["a search for a fragment's poses with the learned potential PET-MAD (76 atoms): 427 s on 16 vCPUs (AMD EPYC).", "a search for a step's saddles with the learned potential PET-MAD (76 atoms): 967 s on 16 vCPUs (AMD EPYC).", "rev-vdW-DF2 search for a saddle and its ends in our DFT code, with the learned potential PET-MAD choosing the steps, 2 runs (76 atoms): 377 to 819 s each on 16 vCPUs (AMD EPYC).", "rev-vdW-DF2 relaxation of a slab in our DFT code (64 atoms): 23 s on 16 vCPUs (AMD EPYC).", "rev-vdW-DF2 single point on a slab in our DFT code, with a search for lower electronic states, 3 runs (64 to 76 atoms): 11 to 204 s each on 16 vCPUs (AMD EPYC).", "r²SCAN+rVV10 single point on a slab in our DFT code, with a search for lower electronic states, 2 runs (64 to 76 atoms): 71 to 143 s each on 16 vCPUs (AMD EPYC).", "optB88-vdW single point on a slab in our DFT code, with a search for lower electronic states, 2 runs (64 to 76 atoms): 18 to 47 s each on 16 vCPUs (AMD EPYC).", "RPBE single point on a slab in our DFT code, with a search for lower electronic states, 2 runs (64 to 76 atoms): 17 to 37 s each on 16 vCPUs (AMD EPYC).", "searches for saddles and their ends with a learned potential, and not DFT (76 atoms): 8 s on one shared H100.", "rev-vdW-DF2 force constants of an adsorbate by finite differences in our DFT code, 2 runs (76 atoms): 474 to 504 s each on 16 vCPUs (AMD EPYC)."]}